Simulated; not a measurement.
{"formula": "Li21Fe4O16", "space_group": "C2", "property": "magnetic ground state among collinear orders", "method": {"name": "r²SCAN+U (U = 2.5 eV on Fe)", "program": "dft", "known_error": "On oxides and halides with a U in our tests, it told rightly whether a magnet has a net moment or is an antiferromagnet in 158 of 184, missed measured ordered moments by 0.3 μB on average, and gave an order to 10 of 11 that really have none. Its competing phases and elements may have used any of our builds. Put on one zero, their energies agreed within 0.13 meV per atom in nine of ten, but about one magnetic run in fifty ended in another state."}, "notes": ["The moments are spins alone, and a site's is that within a sphere whose radius is about 0.4 of its atom's shortest bond.", "A label such as Fe1 counts that element's sites, in the structure's order.", "In our tests on oxides, the gap in r²SCAN with a U missed measured ones by 0.5 eV on average, and was about as often too wide as too narrow."], "caution": "Some of these results are doubtful; see the notes after them.", "values": {"magnetic_order": "ferromagnetic", "kind_of_order_is_decided_in_this_method": false, "net_moment_μB_per_formula_unit": 19.0, "magnetisation_T": 0.57, "site_moments_μB": {"Fe1": 3.25, "Fe2": 3.76, "Fe3": 3.76, "O1": 0.18, "O2": 0.16, "O3": 0.17, "O4": 0.17, "O5": 0.06, "O6": 0.19, "O7": 0.19, "O8": 0.08}, "list_of_orders": [{"order": "spins opposed in none of the Fe3–Fe3 pairs at 4.59 Å, all of the Fe1–Fe2 pairs at 4.64 Å, none of the Fe2–Fe3 pairs at 5.03 Å and all at 5.18 Å", "energy_meV_per_magnetic_atom": -0.9}, {"order": "spins opposed in none of the Fe3–Fe3 pairs at 4.59 Å, none of the Fe1–Fe2 pairs at 4.64 Å, none of the Fe2–Fe3 pairs at 5.03 Å and all at 5.18 Å", "energy_meV_per_magnetic_atom": -0.9}, {"order": "spins opposed in none of the Fe3–Fe3 pairs at 4.59 Å, all of the Fe1–Fe2 pairs at 4.64 Å, all of the Fe2–Fe3 pairs at 5.03 Å and none at 5.18 Å", "energy_meV_per_magnetic_atom": -0.2}, {"order": "spins opposed in all of the Fe3–Fe3 pairs at 4.59 Å, none of the Fe1–Fe2 pairs at 4.64 Å, all of the Fe2–Fe3 pairs at 5.03 Å and half at 5.18 Å", "energy_meV_per_magnetic_atom": -0.1}, {"order": "parallel spins", "energy_meV_per_magnetic_atom": 0}]}, "structure": {"cell": {"a": 8.963, "b": 9.33, "c": 9.278, "beta": 90.36}, "sites": [["Li", "2a", 0, 0, 0], ["Li", "2a", 0, 0.4521, 0], ["Li", "2b", 0, 0.0074, 0.5], ["Li", "4c", 0.0044, 0.508, 0.7393], ["Li", "4c", 0.2045, 0.7347, 0.746], ["Li", "4c", 0.2049, 0.7417, 0.2351], ["Li", "4c", 0.212, 0.2392, 0.5102], ["Li", "4c", 0.2147, 0.2367, 0.0082], ["Li", "4c", 0.2223, 0.4867, 0.5262], ["Li", "4c", 0.2232, 0.9849, 0.2207], ["Li", "4c", 0.2246, 0.9887, 0.7232], ["Li", "4c", 0.2467, 0.4877, 0.0293], ["Fe", "2a", 0, 0.7289, 0], ["Fe", "2b", 0, 0.7314, 0.5], ["Fe", "4c", 0.0005, 0.2291, 0.7475], ["O", "4c", 0.1298, 0.1159, 0.8621], ["O", "4c", 0.1276, 0.3622, 0.153], ["O", "4c", 0.1304, 0.6171, 0.3853], ["O", "4c", 0.1341, 0.1171, 0.365], ["O", "4c", 0.1357, 0.5965, 0.8901], ["O", "4c", 0.1364, 0.3567, 0.6594], ["O", "4c", 0.1383, 0.8586, 0.5889], ["O", "4c", 0.1455, 0.8632, 0.0822]], "relaxed_in": "r²SCAN+U (U = 2.5 eV on Fe)", "starting_structure": "a calculated one from the Materials Project"}, "ground_state": {"method": "r²SCAN+U", "program": "dft", "energy_above_hull_meV_per_atom": 30}, "notes_on_the_results": {"notes": ["By their coarse meshes of k-points, the list's energies can be several meV off.", "The lowest orders that were compared lie within 1 meV per magnetic atom of each other, so in this method the crystal would order only below about 10 K, if at all, unless other pairs of spins couple more strongly.", "The lowest calculated mixture of competing phases rests on the fitted energy of Fe, with which that metal's compounds are usually off by 0.1 eV for each of its atoms, and seldom by over 0.3. Alloys and other metal-rich compounds of Fe are left out in r²SCAN+U, and one of them might lower the mixture.", "The magnetic order is undecided, since the lowest states are too close to rank with confidence. One of them has opposed spins and no net moment, and the values are for another.", "No state is clearly lower than this one, of those found from 13 collinear starts. The list's distances and energies, per Fe, are from rougher runs with fewer k-points, on the structure relaxed from parallel spins. With the full k-points, and relaxed only where that promised a gain, the best other state lies 0.9 meV per Fe lower. That is so slight that parallel spins are shown by convention. The list leaves out further states, from 0.0 up.", "The electrons with a U may settle in several states, and this is the lowest that a search found in this cell."]}}